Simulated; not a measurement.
{"formula": "SrLuCuTe3", "space_group": "Cmcm", "property": "spin–orbit splittings at the band edges", "method": {"name": "r²SCAN with spin–orbit coupling", "program": "dft", "known_error": "In our tests on 11 semiconductors with no atom heavier than tellurium, r²SCAN's split-off energies were typically 5% under the measured ones (in Carrier and Wei, arXiv:cond-mat/0403409), while its gaps are usually too narrow, and its spin splittings have had only one test against measurement (Sakano et al., arXiv:1205.3005)."}, "notes": ["The bands, and so the gap, were made self-consistent with spin–orbit coupling, with no atom moved.", "The crystal has an inversion, which with time reversal keeps every level twofold, so no band's spins are split.", "Coordinates of k are in the reciprocal axes of the conventional cell.", "The remaining notes are on the crystal's structure and ground state.", "r²SCAN+rVV10 puts Cu's and Ag's filled d levels too high, so such a compound's gap is typically 0.6 to 1.1 eV too narrow, and can close.", "With spin–orbit coupling a gap in r²SCAN+rVV10 is usually too narrow, so it needn't be nearer the real one than the gap without."], "values": {"r²SCAN_gap_without_the_coupling_eV": 0.86, "r²SCAN_gap_with_the_coupling_eV": 0.65, "valence_top_at": "Γ", "conduction_bottom_at": "zone-boundary point k = (0, 1, 0)", "valence_spin_splitting_meV": 0, "valence_spin_splitting_coefficient_α_eV_Å": 0, "conduction_spin_splitting_meV": 0, "conduction_spin_splitting_coefficient_α_eV_Å": 0}, "structure": {"cell": {"a": 4.286, "b": 14.38, "c": 11.127}, "sites": [["Sr", "4c", 0, 0.245, 0.25], ["Lu", "4a", 0, 0, 0], ["Cu", "4c", 0, 0.5303, 0.25], ["Te", "4c", 0, 0.9222, 0.25], ["Te", "8f", 0, 0.3605, 0.5614]], "relaxed_in": "r²SCAN+rVV10", "starting_structure": "a calculated one from the Open Quantum Materials Database"}, "ground_state": {"method": "r²SCAN+rVV10", "program": "dft", "energy_above_hull_meV_per_atom": 0, "magnetic_order": "none"}, "notes_on_the_results": {"notes": ["Without the coupling, the valence edge at Γ has three levels within 260 meV. With it, the second pair of levels there lies 145 meV lower than the first, and the third 718 meV lower. The closest fit to one threefold level has a split-off energy of 610 meV. That doesn't count as a value, since without the coupling another level lies 735 meV lower, and the coupling here may be strong enough to mingle the two.", "Without the coupling, the conduction edge isn't a threefold level that lies clear of the other bands, so it gets no split-off energy."]}, "run_times": {"this_property": ["r²SCAN single point, 2 runs (12 atoms): 16 s (24 k-points) and 32 s (108 k-points) on 4 vCPUs (Intel Xeon).", "r²SCAN single point with band energies (12 atoms, 80 k-points, bands at 99 k-points): 22 s on 16 vCPUs (Intel Xeon).", "r²SCAN single point with band energies (12 atoms, 80 k-points, bands at 8 k-points): 12 s on 4 vCPUs (AMD EPYC).", "r²SCAN+SOC single point with band energies (12 atoms, 81 k-points, with a search for the band edges over many further k-points): 16 s on 16 vCPUs (AMD EPYC).", "Together these used 14 vCPU-minutes."]}}